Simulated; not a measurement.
{"formula": "VFeAs2", "space_group": "Pmn2_1", "property": "electric field gradients and quadrupole couplings", "method": {"name": "r²SCAN", "program": "dft", "known_error": "In our tests on 74 crystals, none a known magnet or with a U, 83 quadrupole couplings lay typically 10% from the measured ones, but small ones can be far off, and in four salts with nearly degenerate d orbitals Fe's Mössbauer splittings were mostly 1.6 to 3 times too large."}, "notes": ["The gradients are for atoms at rest. Vzz is the tensor's principal value of largest size. A coupling is the size of eQVzz/h, for the isotope's tabulated quadrupole moment Q (Stone, IAEA, INDC(NDS)-0833, 2021). A site's number counts its element's sites in the structure's order.", "The gradients are those of the magnetic state, whose order, uneven filling of the orbitals or slight distortion can give a site a gradient or an asymmetry that the structure's symmetry forbids. Where it makes a site's atoms differ, the largest is given. An NQR line leaves out the hyperfine field of that order, which would split it.", "The remaining notes are on the crystal's structure and ground state.", "r²SCAN puts the magnetic metals Cr, Fe and Co too low in energy beside many of their compounds, so one that has been made can seem unstable, most of all where that element is among its competing phases.", "r²SCAN can give a metal moments that are too large, or that the real one lacks, and can choose the wrong order."], "caution": "Some of these results are doubtful; see the notes after them.", "values": {"sites": {"V": {"Vzz_1e21_V_per_m2": 2.53, "asymmetry": 0.46, "isotope": "51V", "quadrupole_coupling_size_MHz": 3.18, "highest_NQR_line_MHz": 0.666}, "Fe": {"Vzz_1e21_V_per_m2": -4.49, "asymmetry": 0.46}, "As1": {"Vzz_1e21_V_per_m2": -3.65, "asymmetry": 0.22, "Vzz_axis": "towards a neighbouring V", "isotope": "75As", "quadrupole_coupling_size_MHz": 27.4, "highest_NQR_line_MHz": 13.8}, "As2": {"Vzz_1e21_V_per_m2": -15.6, "asymmetry": 0.78, "Vzz_axis": "towards a neighbouring V", "isotope": "75As", "quadrupole_coupling_size_MHz": 118, "highest_NQR_line_MHz": 64.5}}}, "structure": {"cell": {"a": 3.379, "b": 5.675, "c": 6.216}, "sites": [["V", "2a", 0, 0.2444, 0], ["Fe", "2a", 0, 0.7505, 0.1101], ["As", "2a", 0, 0.0578, 0.3779], ["As", "2a", 0, 0.5404, 0.7215]], "relaxed_in": "r²SCAN", "starting_structure": "a calculated one from the Open Quantum Materials Database"}, "ground_state": {"method": "r²SCAN", "program": "dft", "energy_above_hull_meV_per_atom": 26, "magnetic_order": "ferromagnetic"}, "notes_on_the_results": {"notes": ["By Löwdin's projections, As1's p orbital along the axis of Vzz holds 1.28 electrons, and the two across it 1.24 each on average; As2's p orbital along the axis of Vzz holds 1.36 electrons, and the two across it 1.19 each on average. These counts move charge from anions to cations, so they compare only between sites with like neighbours, and to about 0.03 electron. In our tests an imbalance of under 0.2 electron followed the gradient poorly.", "At V and Fe, a coarser mesh of k-points may change the gradient by up to a quarter, or by 0.04 × 10²¹ V/m² where it is small."]}, "run_times": {"this_property": ["r²SCAN single point with electric field gradients, 2 runs (8 atoms, spin-polarised): 90 s (1,584 k-points) and 3.0 min (3,300 k-points) on 16 vCPUs.", "r²SCAN single point (8 atoms, 896 k-points, spin-polarised): 70 s on 16 vCPUs (AMD EPYC).", "Together these used 90 vCPU-minutes."]}}